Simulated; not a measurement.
{"formula": "C9H11CuNO3", "space_group": "P-1", "property": "band gap", "method": {"name": "HSE06, without phonons or spin–orbit coupling", "program": "dft", "known_error": "In our tests on nine magnetic oxides of copper, HSE06's gap was always wider than the measured one, by 1.4 eV on average."}, "notes": ["Excitations within a partly filled d shell can absorb light far below this gap.", "Coordinates of k are in the reciprocal axes of the conventional cell.", "The remaining notes are on the crystal's structure and ground state.", "r²SCAN binds monovalent Cu in oxides too weakly against divalent Cu and the metal, by about 0.1 eV for each Cu atom in our test against measurement. So it makes Cu₂O unstable against CuO and Cu, though the real one is stable.", "r²SCAN+rVV10 can choose the wrong magnetic order, or give one to a crystal that really has none."], "caution": "The crystal's structure or ground state is in some doubt; see the notes after the results.", "values": {"band_gap_eV": 4.14, "gap_type": "indirect, but nearly direct", "valence_top_at": "zone-boundary point k = (0, 0.5, −0.5)", "conduction_bottom_at": "zone-boundary point k = (0.5, 0.5, −0.5)", "least_direct_gap_eV": 4.16, "least_direct_gap_at": "zone-boundary point k = (0.5, 0.5, −0.5)", "sizes_of_the_largest_moments_within_atomic_spheres_μB": {"Cu": 0.72}}, "structure": {"cell": {"a": 7.225, "b": 7.8, "c": 8.513, "alpha": 99.83, "beta": 103.74, "gamma": 95.06}, "sites": [["N", "2i", 0.2164, 0.3669, 0.4823], ["H", "2i", 0.0236, 0.9237, 0.1302], ["H", "2i", 0.1069, 0.8964, 0.8415], ["H", "2i", 0.2095, 0.1814, 0.098], ["H", "2i", 0.2365, 0.5308, 0.7033], ["H", "2i", 0.2249, 0.4799, 0.1217], ["H", "2i", 0.28, 0.8078, 0.596], ["H", "2i", 0.2681, 0.7815, 0.2979], ["H", "2i", 0.3286, 0.1093, 0.2758], ["H", "2i", 0.3042, 0.7271, 0.0041], ["H", "2i", 0.4802, 0.6187, 0.9259], ["H", "2i", 0.4597, 0.8428, 0.9159], ["Cu", "2i", 0.1385, 0.1678, 0.5772], ["C", "2i", 0.0226, 0.0478, 0.2132], ["C", "2i", 0.2035, 0.1703, 0.2228], ["C", "2i", 0.2154, 0.3501, 0.3217], ["C", "2i", 0.2378, 0.5281, 0.576], ["C", "2i", 0.2295, 0.4983, 0.2519], ["C", "2i", 0.2591, 0.6802, 0.5154], ["C", "2i", 0.2523, 0.6646, 0.3489], ["C", "2i", 0.4109, 0.1966, 0.842], ["C", "2i", 0.4509, 0.7422, -0.0099], ["O", "2i", 0.0192, 0.0154, 0.3686], ["O", "2i", 0.2655, 0.2802, 0.8064], ["O", "2i", 0.4396, 0.0702, 0.7441]], "relaxed_in": "r²SCAN+rVV10", "starting_structure": "a measured one from the Crystallography Open Database"}, "ground_state": {"method": "r²SCAN+rVV10", "program": "dft", "energy_above_hull_meV_per_atom": 188, "band_gap_eV": 1.91, "magnetic_order": "antiferromagnetic"}, "notes_on_the_results": {"notes": ["The remaining notes are on the crystal's structure and ground state.", "Its volume ends 8% smaller and its cell's a ends 6% shorter than in the measured structure from which it began. The calculation leaves out thermal and zero-point expansion."]}, "run_times": {"this_property": ["HSE06 single point with band energies (50 atoms, 18 k-points, bands at 6 k-points, spin-polarised): 92 s on 16 vCPUs (AMD EPYC)."]}}